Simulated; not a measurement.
{"formula": "Ra2BiScO6", "space_group": "Fm-3m", "property": "spin–orbit splittings at the band edges", "method": {"name": "r²SCAN with spin–orbit coupling", "program": "dft", "known_error": "In our tests on 11 semiconductors with no atom heavier than tellurium, r²SCAN's split-off energies were typically 5% under the measured ones (in Carrier and Wei, arXiv:cond-mat/0403409), while its gaps are usually too narrow, and its spin splittings have had only one test against measurement (Sakano et al., arXiv:1205.3005)."}, "notes": ["The bands, and so the gap, were made self-consistent with spin–orbit coupling, with no atom moved.", "The crystal has an inversion, which with time reversal keeps every level twofold, so no band's spins are split.", "The remaining notes are on the crystal's structure and ground state.", "Nearly all the compounds of Ra from which the hull is built are copies of like elements' compounds, so a missing competing phase is likelier than usual.", "The gap in r²SCAN is typically 20 to 30% too narrow, by our tests."], "structure": {"cell": {"a": 8.48}, "sites": [["Ra", "8c", 0.25, 0.25, 0.25], ["Bi", "4a", 0, 0, 0], ["Sc", "4b", 0.5, 0.5, 0.5], ["O", "24e", 0.2496, 0, 0]], "relaxed_in": "r²SCAN", "starting_structure": "a guess, made by putting other elements into another crystal's structure, with its cell estimated from like compounds, by learned potentials and a fit to DFT's volumes"}, "values": {"r²SCAN_gap_without_the_coupling_eV": 2.15, "r²SCAN_gap_with_the_coupling_eV": 2.18, "valence_top_at": "Γ", "conduction_bottom_at": "X", "valence_spin_splitting_meV": 0, "valence_spin_splitting_coefficient_α_eV_Å": 0, "conduction_spin_splitting_meV": 0, "conduction_spin_splitting_coefficient_α_eV_Å": 0}, "ground_state": {"method": "r²SCAN", "program": "dft", "energy_above_hull_meV_per_atom": 0, "magnetic_order": "none"}, "notes_on_the_results": {"notes": ["Without the coupling, the valence edge at Γ is a threefold level. With it, the second pair of levels there lies under 1 meV lower than the first, and the third 18 meV lower. The closest fit to one threefold level has a split-off energy of 18 meV. That doesn't count as a value, since without the coupling another level lies only 259 meV beyond it, and may be among those pairs.", "Without the coupling, the conduction edge isn't a threefold level that lies clear of the other bands, so it gets no split-off energy."]}, "run_times": {"this_property": ["r²SCAN+SOC single point with band energies (10 atoms, 4×4×4 k-mesh, with a search for the band edges over many further k-points): 18 s on 16 vCPUs (AMD EPYC)."]}}